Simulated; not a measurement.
{"formula": "YbRhO3", "space_group": "Cmcm", "property": "band gap", "method": {"name": "HSE06, without phonons or spin–orbit coupling", "program": "dft", "known_error": "We have no test on such magnets, and in our tests on 44 magnetic insulators of 3d metals HSE06 missed the measured gap by 0.7 eV on average."}, "notes": ["Whether the gap is direct is judged in the zone of the magnetic cell, which is twice as large as the crystal's primitive cell and folds its bands.", "HSE06 with spin–orbit coupling isn't set up here for magnets.", "Spin–orbit coupling, which is left out, splits a partly filled f shell, and may change this gap markedly.", "The remaining notes are on the crystal's structure and ground state.", "r²SCAN binds trivalent Yb too weakly, by about 0.6 eV for each Yb atom beyond its usual error, and divalent YbCl₂ by 0.4, in our tests against measurement. It also puts Yb's filled 4f levels too high, which narrows the gap of a compound of divalent Yb or closes it.", "r²SCAN can give a metal moments that are too large, or that the real one lacks, and can choose the wrong order."], "caution": "The crystal's structure or ground state is in some doubt; see the notes after the results.", "structure": {"cell": {"a": 3.166, "b": 9.566, "c": 7.209}, "sites": [["Yb", "4c", 0, 0.2492, 0.25], ["Rh", "4a", 0, 0, 0], ["O", "4c", 0, 0.9088, 0.25], ["O", "8f", 0, 0.3646, 0.5515]], "relaxed_in": "r²SCAN", "starting_structure": "a calculated one from the Open Quantum Materials Database"}, "values": {"band_gap_eV": 2.93, "gap_type": "indirect", "least_direct_gap_eV": 2.97, "band_gap_with_spin_orbit_eV": null, "sizes_of_the_largest_moments_within_atomic_spheres_μB": {"Yb": 0.98}}, "ground_state": {"method": "r²SCAN", "program": "dft", "energy_above_hull_meV_per_atom": 23, "band_gap_eV": 0.0, "band_gap_with_spin_orbit_eV": 0.0, "magnetic_order": "antiferromagnetic", "kind_of_order_is_decided_in_this_method": false}, "notes_on_the_results": {"notes": ["The structure was relaxed as a metal's, since r²SCAN leaves it no gap.", "The remaining notes are on the crystal's structure and ground state.", "The crystal lies 23 meV per atom above another structure of this formula, one built by analogy with a form of TmRhO₃, in space group Pnma.", "The magnetic order is undecided, since the states that were compared may fill their orbitals differently.", "With an open 4f shell on Yb, the crystal may really have a gap: in our tests r²SCAN left none in NaYbS₂, to which HSE06 gave 2.2 eV."]}, "run_times": {"this_property": ["HSE06 single point with band energies, 3 runs (20 atoms, 72 k-points, spin-polarised): from 11 min (bands at 7 k-points) to 18 min (bands at 6 k-points) on 16 vCPUs (Intel Xeon), summing to 43 min."]}}